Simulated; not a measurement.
{"formula": "RuRh2Pt2", "space_group": "Immm", "property": "band gap", "method": {"name": "HSE06, without phonons or spin–orbit coupling", "program": "dft", "known_error": "In our tests HSE06 closed several narrow gaps, of up to 0.3 eV, and an optical one of 0.75 eV. A zero can also be false where the real crystal has a lower symmetry."}, "structure": {"cell": {"a": 2.716, "b": 3.842, "c": 13.703}, "sites": [["Ru", "2a", 0, 0, 0], ["Rh", "4i", 0, 0, 0.4052], ["Pt", "4i", 0, 0, 0.197]], "relaxed_in": "r²SCAN", "starting_structure": "a calculated one from the Alexandria database"}, "values": {"band_gap_eV": 0.0, "band_gap_with_spin_orbit_eV": null}, "ground_state": {"method": "r²SCAN", "program": "dft", "energy_above_hull_meV_per_atom": 27, "band_gap_eV": 0.0, "band_gap_with_spin_orbit_eV": 0.0, "magnetic_order": "none"}, "notes_on_the_results": {"notes": ["HSE06 with spin–orbit coupling wasn't run, since so plain a metal would have no gap with it either."]}, "run_times": {"this_property": ["HSE06 single point with band energies (5 atoms, 200 k-points, bands at 10 k-points): 16 s on 16 vCPUs (AMD EPYC)."]}}